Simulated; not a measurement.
{"formula": "Tl2InCl3", "space_group": "Cmcm", "property": "effective masses", "method": {"name": "r²SCAN+rVV10 without spin–orbit coupling or phonons, as the bare bands' conductivity masses, averaged over each edge's carriers at 300 K", "program": "The DFT code and BoltzTraP2 26.3.1", "known_error": "Without spin–orbit coupling, masses in compounds of Tl, Pb, Bi, Po or At can be far off, and in our tests on two lead chalcogenides were about four times the measured ones or more."}, "notes": ["A carrier's mass is the harmonic mean over directions.", "The distance to the next band is the least at one k-point, among the states within 0.1 eV of the edge.", "Spin–orbit coupling on its heavy atoms can change the masses markedly.", "Coordinates of k are in the reciprocal axes of the conventional cell.", "The remaining notes are on the crystal's structure and ground state.", "Without spin–orbit coupling, the gap in r²SCAN+rVV10 of a halide of Tl or Pb is typically about 10% too narrow.", "With spin–orbit coupling a gap in r²SCAN+rVV10 is usually too narrow, so it needn't be nearer the real one than the gap without."], "caution": "The crystal's structure or ground state is in some doubt; see the notes after the results.", "structure": {"cell": {"a": 18.396, "b": 6.506, "c": 6.087}, "sites": [["Tl", "8g", 0.1627, 0.2926, 0.25], ["In", "4c", 0, 0.7299, 0.25], ["Cl", "4c", 0, 0.1465, 0.25], ["Cl", "8g", 0.1676, 0.8202, 0.25]], "relaxed_in": "r²SCAN+rVV10", "starting_structure": "a calculated one from the Alexandria database"}, "values": {"electron_mass_mₑ": 0.53, "electron_masses_by_direction_mₑ": {"along b": 0.43, "along c": 0.57, "along a": 0.64}, "electron_density_of_states_mass_mₑ": 1.4, "effective_density_of_conduction_states_at_300_K_per_cm3": 4e+19, "conduction_bottom_at": "near k = (0.5, 0.5, 0.4)", "distance_to_the_next_conduction_band_eV": 0.0, "hole_mass_mₑ": 1.5, "hole_masses_by_direction_mₑ": {"along b": 1.1, "along c": 1.3, "along a": 2.6}, "hole_density_of_states_mass_mₑ": 5.0, "effective_density_of_valence_states_at_300_K_per_cm3": 2.8e+20, "valence_top_at": "near k = (0.5, 0.5, 0.4)", "distance_to_the_next_valence_band_eV": 0.0}, "ground_state": {"method": "r²SCAN+rVV10", "program": "dft", "energy_above_hull_meV_per_atom": 48, "magnetic_order": "none"}, "notes_on_the_results": {"notes": ["The remaining notes are on the crystal's structure and ground state.", "The crystal's relaxation moved far from the starting structure.", "Another structure of this formula, one from Alexandria in space group Cmc2_1, lies 20 meV per atom below the crystal."]}, "run_times": {"this_property": ["r²SCAN+rVV10 single point with band energies, 6 runs (12 atoms, 24 k-points): from 6 s (bands at 36 k-points) to 52 s (bands at 320 k-points) on 16 vCPUs (Intel Xeon), summing to 2.7 min.", "r²SCAN+rVV10 single point with band energies (12 atoms, 24 k-points, bands at 2 k-points): 13 s on 4 vCPUs (Intel Xeon).", "BoltzTraP2, band interpolation and Boltzmann transport (12 atoms, 6 bands, 738 irreducible k-points): 16 s on 4 vCPUs (Intel Xeon).", "Together these used 46 vCPU-minutes."]}}